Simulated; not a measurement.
{"formula": "Ba2Nb5O9", "space_group": "P4/mmm", "property": "dilute substitutional solute", "of": {"solute": "Cu"}, "method": {"name": "r²SCAN supercell, relaxed in a fixed cell and corrected for its strain", "program": "dft", "known_error": "In pure non-magnetic metals, plain r²SCAN missed 22 measured heats of solution by 0.13 eV on average and up to 0.5, 32 changes of volume by 0.6 Å³ and up to 3.8, with transition metals' the worst, and 18 bindings with a vacancy by 0.07 eV and up to 0.2, and all three heats at saturation were 0.3 to 0.7 eV too high; no compound was checked."}, "notes": ["One atom of Cu took the place of one of Nb or Ba or O in a supercell of 80 atoms that repeats every 9.3 Å, and the atoms were relaxed in the fixed cell. Each of eight unlike sites was calculated.", "An element's sites are numbered in the order in which the structure lists them."], "structure": {"cell": {"a": 4.179, "c": 12.246}, "sites": [["Ba", "2g", 0, 0, 0.1681], ["Nb", "1c", 0.5, 0.5, 0], ["Nb", "2e", 0, 0.5, 0.5], ["Nb", "2h", 0.5, 0.5, 0.337], ["O", "1b", 0, 0, 0.5], ["O", "2f", 0, 0.5, 0], ["O", "2h", 0.5, 0.5, 0.1606], ["O", "4i", 0, 0.5, 0.3273]], "relaxed_in": "r²SCAN", "starting_structure": "a measured one from the Crystallography Open Database"}, "values": {"replaces": "Nb", "site": ["Nb", "2h", 0.5, 0.5, 0.337], "heat_of_solution_from_its_element_eV": 2.06, "chemical_potential_of_the_replaced_atom_for_that_heat_from_its_element_eV": -0.64, "heat_of_solution_at_saturation_eV": 2.06, "change_of_volume_Å3_per_solute_atom": 0.5}, "ground_state": {"method": "r²SCAN", "program": "dft", "energy_above_hull_meV_per_atom": 0, "magnetic_order": "none"}, "notes_on_the_results": {"notes": ["Its heat of solution on Nb3 is 2.06 eV, counted from fcc Cu (space group Fm-3m). That is for the growth of the host that favours the solute most, with a chemical potential, counted from the element at 0 K, of −0.64 eV for Nb, in equilibrium with solid BaNb₈O₁₄ from the Materials Project and solid Ba₉Nb₁₀O₃₀ from the Materials Project. The heat would be 2.31 eV on Nb2, 2.96 eV on Nb1, 3.17 eV on Ba, 3.84 eV on O1, 4.18 eV on O2, 4.43 eV on O3 and 4.63 eV on O4, in the growth that favours each. So those differences needn't be site preferences. The Cu prefers the site of Nb3 to that of Ba by 1.11 eV where the host is grown poorest in Nb or Ba, and the site of Nb3 to that of O1 by 1.15 eV where it is poorest in O. None of the compounds of Cu that were calculated would form first in that growth, so the heat at saturation is the same. The higher the heat at saturation, the less dissolves.", "With the Cu on Nb3, relaxing moves the nearest atoms: 5 O by 0.11 Å outwards on average. The Cu ends 0.27 Å off the site, and as nearest neighbours has 5 O at 2.24 to 2.52 Å. By the cell's stress and the host's bulk modulus, each atom of Cu would swell the crystal by 0.5 Å³, or 4% of a mean atom's volume. The Cu has next to no moment.", "On Nb2 the Cu would change the volume by −4.7 Å³, and has 4 O at 2.04 to 2.17 Å. On Nb1 it would change the volume by +4.2 Å³, and has 6 O at 2.07 to 2.30 Å. On Ba it would change the volume by −3.0 Å³, ends 1.17 Å off the site, and has 4 O at 2.22 to 2.28 Å. On O1 it would change the volume by +8.0 Å³, ends 1.22 Å off the site, and has 4 O at 2.28 Å and 4 Nb at 2.53 Å.", "No site between the atoms was calculated. Each cell was relaxed again after the Cu had been pushed 0.3 Å off its place, so that no symmetry could hold it. That lowered the cell's energy by 2.19 eV for the lone Cu on O1 and 0.24 eV for the lone Cu on O2, and the results above are for those forms. A lower form may still have been missed. Zero-point motion and the entropy of vibrations are left out."]}, "run_times": {"this_property": ["Choice of a supercell: 2 s on 16 vCPUs (AMD EPYC).", "r²SCAN single point, 23 runs: from 27 s (16 atoms, 720 k-points) to 6.2 min (80 atoms, 144 k-points) on 16 vCPUs (AMD EPYC), summing to 68 min.", "r²SCAN relaxation in a fixed cell, 26 runs (80 atoms, 18 k-points): from 46 s (5 steps) to 2.7 min (10 steps) on 16 vCPUs (AMD EPYC), summing to 36 min.", "Together these used 28 vCPU-hours.", "Its runs, timed or not, include those on the perfect crystal, but not any shared ones behind its elements' energies and its competing phases."]}}